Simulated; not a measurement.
{"formula": "Y2ZnTe", "space_group": "R-3m", "property": "relaxed structure and formation energy", "method": {"name": "r²SCAN+rVV10", "program": "dft"}, "notes": ["A learned potential took the relaxation's first steps, and DFT finished it. No distortion of lower symmetry was looked for, except any that an order of spins or orbitals brings, so the crystal may be unstable against one.", "The values with spin–orbit coupling rest on a further run, with no atom moved. All the others leave it out.", "The hull is built from a list of measured and predicted phases of these elements, in the same method. Most of those were relaxed by a learned potential and then loosely by DFT, which in a few left the potential's cell as it was.", "In our tests the cohesive energies of 22 transition metals missed by 0.4 eV per atom on average, and a compound carries its elements' errors in proportion.", "The states at the Fermi level are averaged over about 0.1 eV.", "The formation energy is relative to hcp Y (ferromagnetic in r²SCAN+rVV10, unlike the real metal; the moments lower that metal by about 40 meV per Y atom), hcp Zn and trigonal Te."], "values": {"formation_energy_eV_per_atom": -0.911, "energy_above_hull_meV_per_atom": 89, "cohesive_energy_eV_per_atom": 4.13, "band_gap_eV": 0.0, "states_at_fermi_level_per_eV_per_atom": 0.63, "unenhanced_sommerfeld_coefficient_mJ_per_K2_per_mol_of_atoms": 1.49, "density_g_per_cm3": 5.69, "volume_Å3_per_atom": 27.04, "magnetic_order": "none", "formation_energy_with_spin_orbit_eV_per_atom": -0.907, "band_gap_with_spin_orbit_eV": 0.0, "states_at_fermi_level_with_spin_orbit_per_eV_per_atom": 0.63, "dimensions_of_bonding": 3, "is_polar": false, "nearest_neighbours_Å": {"Y–Zn": 2.95, "Y–Te": 3.07}, "neighbours": {"Y": "3 Zn at 2.95 Å and 3 Te at 3.07 Å", "Zn": "6 Y at 2.95 Å [octahedron]", "Te": "6 Y at 3.07 Å [TeY₆ octahedron, angles 83 to 97°]"}, "lowest_mixture_of_other_formulas": [{"formula": "Y6ZnTe5", "space_group": "C2/m", "share_of_atoms": 0.6, "formation_energy_eV_per_atom": -1.411, "structure_is_from": "Alexandria"}, {"formula": "YZn", "space_group": "Pm-3m", "share_of_atoms": 0.4, "formation_energy_eV_per_atom": -0.383, "structure_is_from": "the Materials Project"}], "energy_above_that_mixture_meV_per_atom": 89}, "structure": {"cell": {"a": 4.074, "c": 22.58}, "sites": [["Y", "6c", 0, 0, 0.2543], ["Zn", "3a", 0, 0, 0], ["Te", "3b", 0, 0, 0.5]], "relaxed_in": "r²SCAN+rVV10", "before_relaxation": {"source": "a calculated one from the Alexandria database", "space_group": "R-3m", "cell": {"a": 4.107, "c": 22.63}, "sites": [["Y", "6c", 0, 0, 0.2535], ["Zn", "3a", 0, 0, 0], ["Te", "3b", 0, 0, 0.5]]}}, "notes_on_the_results": {"notes": ["Through its 3 Te, Y shares edges with 3 Y, and corners with 9 Y (Y–Te–Y 83 to 180°). That count leaves out Zn.", "Another structure of this formula, one from Alexandria in space group Cmcm, lies 67 meV per atom below the crystal. That structure has a formation energy of −0.978 eV per atom and 26.2 Å³ per atom, and is listed with 8 atoms in its primitive cell. On its own mesh of k-points, that structure's gap is zero in r²SCAN+rVV10 (a full calculation may find another magnetic order, and a gap that differs by about 1 eV).", "No lower state came from starting with parallel spins."], "on_the_method": {"known_error": "On compounds with a large volume per atom in our tests, it missed measured formation enthalpies by 0.06 eV per atom and volumes by 1.7% on average. Its competing phases and elements may have used any of our builds. Put on one zero, their energies agreed within 0.13 meV per atom in nine of ten, but about one magnetic run in fifty ended in another state."}}, "run_times": {"relaxation_and_ground_state": ["The learned potential PET-MAD, first guess at the structure, which DFT may not use (4 atoms): 8 s on 4 vCPUs (AMD EPYC).", "r²SCAN+rVV10 single point, 4 runs (4 atoms): from 6 s to 13 s (both of those: 338 k-points, spin-polarised, light settings) on 4 vCPUs (Intel Xeon), summing to 39 s.", "r²SCAN+rVV10 relaxation (4 atoms, 392 k-points, 5 steps): 16 s on 4 vCPUs (Intel Xeon).", "r²SCAN+rVV10 relaxation (4 atoms, 2,048 k-points, 4 steps): 12 s on 16 vCPUs (Intel Xeon).", "r²SCAN+rVV10 single point with band energies (4 atoms, 400 k-points, bands at 213 k-points): 10 s on 4 vCPUs (Intel Xeon).", "r²SCAN+rVV10 single point with density of states (4 atoms, 1,372 k-points): 23 s on 4 vCPUs (Intel Xeon).", "r²SCAN+rVV10+SOC single point with density of states (4 atoms, 1,372 k-points): 13 s on 16 vCPUs (Intel Xeon).", "Together these used 13 vCPU-minutes."]}}